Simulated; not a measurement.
{"formula": "BaGeAs2", "space_group": "I-42d", "property": "relaxed structure and formation energy", "method": {"name": "r²SCAN+rVV10", "program": "dft"}, "notes": ["A learned potential took the relaxation's first steps, and DFT finished it. No distortion of lower symmetry was looked for, except any that an order of spins or orbitals brings, so the crystal may be unstable against one.", "The hull is built from a list of measured and predicted phases of these elements, in the same method. Most of those were relaxed by a learned potential and then loosely by DFT, which in a few left the potential's cell as it was.", "The formation energy is relative to bcc Ba, diamond Ge and grey As.", "Our list of phases has no other structure of this formula, so none was compared."], "caution": "Some of these results are doubtful; see the notes after them.", "values": {"formation_energy_eV_per_atom": -0.725, "energy_above_hull_meV_per_atom": 43, "cohesive_energy_eV_per_atom": 3.83, "band_gap_eV": 0.29, "gap_is_direct": false, "least_direct_gap_eV": 0.72, "density_g_per_cm3": 5.35, "volume_Å3_per_atom": 27.93, "magnetic_order": "none", "dimensions_of_bonding": 3, "is_polar": false, "nearest_neighbours_Å": {"Ge–As": 2.43, "Ba–As": 3.31}, "neighbours": {"Ba": "8 As (4 at 3.31 and 4 at 3.74 Å)", "Ge": "4 As at 2.43 Å [GeAs₄, with angles of 100 and 131°]", "As": "2 Ge at 2.43 Å (121° apart) and 4 Ba (2 at 3.31 and 2 at 3.74 Å)"}, "lowest_mixture_of_other_formulas": [{"formula": "BaGe2As2", "space_group": "P4_2mc", "share_of_atoms": 0.625, "formation_energy_eV_per_atom": -0.634, "structure_is_from": "the Materials Project"}, {"formula": "BaAs2", "space_group": "Pc", "share_of_atoms": 0.375, "formation_energy_eV_per_atom": -0.992, "structure_is_from": "the Materials Project"}], "energy_above_that_mixture_meV_per_atom": 43}, "structure": {"cell": {"a": 7.458, "c": 8.034}, "sites": [["Ba", "4a", 0, 0, 0], ["Ge", "4b", 0, 0, 0.5], ["As", "8d", 0.3405, 0.25, 0.125]], "relaxed_in": "r²SCAN+rVV10", "before_relaxation": {"source": "a calculated one from the Alexandria database", "space_group": "I-42d", "cell": {"a": 7.557, "c": 8.215}, "sites": [["Ba", "4a", 0, 0, 0], ["Ge", "4b", 0, 0, 0.5], ["As", "8d", 0.3401, 0.25, 0.125]]}}, "notes_on_the_results": {"notes": ["With a gap as narrow as this crystal's, r²SCAN+rVV10 can put the wrong valley lowest, as it does in Ge.", "Through its 8 As, Ba shares faces with 4 Ba, edges with 6 Ge, and corners with 12 Ba and 4 Ge. Through its 4 As, Ge shares edges with 6 Ba, and corners with 4 Ba and 4 Ge (Ge–As–Ge 121°).", "The relaxed crystal is itself among the listed phases, one built by analogy.", "No moments survive from a start with parallel spins.", "The band gap is indirect, from Γ to a point near k = (0.67, 0, 0). The least direct gap lies at Γ. Here k is in the reciprocal axes of the conventional cell.", "In r²SCAN+rVV10, a gap as narrow as this crystal's is often half the real one, or less."], "on_the_method": {"known_error": "On compounds with a large volume per atom in our tests, it missed measured formation enthalpies by 0.06 eV per atom and volumes by 1.7% on average. Its competing phases and elements may have used any of our builds. Put on one zero, their energies agreed within 0.13 meV per atom in nine of ten, but about one magnetic run in fifty ended in another state."}}, "run_times": {"relaxation_and_ground_state": ["The learned potential PET-MAD, first guess at the structure, which DFT may not use (8 atoms): 13 s on 4 vCPUs (AMD EPYC).", "r²SCAN+rVV10 single point, 2 runs (8 atoms): 18 s (45 k-points, spin-polarised) and 21 s (192 k-points) on 4 vCPUs (Intel Xeon).", "r²SCAN+rVV10 relaxation (8 atoms, 5×5×5 k-mesh, 5 steps): 33 s on 4 vCPUs (Intel Xeon).", "r²SCAN+rVV10 single point with band energies, 3 runs (8 atoms, 5×5×5 k-mesh): from 21 s (bands at 10 k-points) to 41 s (bands at 59 k-points) on 4 vCPUs (Intel Xeon), summing to 85 s.", "Together these used 11 vCPU-minutes."]}}